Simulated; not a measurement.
{"formula": "NaTiF4", "space_group": "Pbcn", "property": "altermagnetism and spin splitting", "method": {"name": "r²SCAN+U (U = 1.4 eV on Ti)", "program": "dft", "known_error": "Its classing of a given order agreed with a second analysis for all 137 antiferromagnets in our tests, so it is as sure as the calculated order and structure."}, "notes": ["In the calculated order, spins are opposed in all of the Ti–Ti pairs at 3.82 Å and in none at 4.96 Å. The real crystal's pattern can be another.", "The remaining notes are on the crystal's structure and ground state.", "In our tests on five chlorides and bromides, the gap in r²SCAN with a U was up to 1.5 eV too narrow. We have tested no fluoride, whose gap may be several eV too narrow.", "r²SCAN+U can choose the wrong magnetic order, or give one to a crystal that really has none.", "A U can give moments to a compound with one d electron that really has none, as it does the metal SrVO₃, and VO₂, whose ions really pair."], "caution": "Some of these results are doubtful; see the notes after them.", "values": {"is_altermagnet": false, "largest_spin_moment_within_a_sphere_μB": 0.69, "best_other_order_less_best_altermagnet_meV_per_magnetic_atom": 0.0}, "structure": {"cell": {"a": 4.961, "b": 5.801, "c": 11.009}, "sites": [["Na", "4a", 0, 0, 0], ["Ti", "4c", 0, 0.3334, 0.25], ["F", "8d", 0.1794, 0.3097, 0.0991], ["F", "8d", 0.2447, 0.0757, 0.3159]], "relaxed_in": "r²SCAN+U (U = 1.4 eV on Ti)", "starting_structure": "a measured one from the Crystallography Open Database"}, "ground_state": {"method": "r²SCAN+U", "program": "dft", "energy_above_hull_meV_per_atom": 0, "magnetic_order": "antiferromagnetic"}, "notes_on_the_results": {"notes": ["It isn't an altermagnet, since an inversion takes one spin's atoms to the other's, which makes the two spins' bands the same at every k-point. Of the orders that were searched, the best altermagnet lies within 0.5 meV per Ti of it, which is too close to rank. That compares the best order of each sort on the structure and k-points of the search's rougher runs, and so leaves out what each gains by relaxing. The two oppose about the same shares of the near pairs of spins, so a list of orders by those shares may show them as one."]}}